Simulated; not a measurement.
{"formula": "LaNi2As2", "space_group": "P4/nmm", "property": "electron–phonon coupling and superconductivity", "method": {"name": "Harmonic phonons and their coupling to the electrons by linear response in r²SCAN, without spin–orbit coupling, and then the isotropic Eliashberg equations, with an assumed μ* of 0.13, the conventional value (arXiv:cond-mat/9604124), which we take at the phonons' root mean square energy", "program": "dft", "known_error": "In our tests on 39 superconductors it gave 0.3 to 5.5 times the measured transition temperature, and typically 1.3 times, on 20 its λ was typically 1.5 times the value inferred from experiment, and a few metals that hardly superconduct, or don't, got transitions of up to 12 K."}, "notes": ["The mesh of phonons stands for a supercell 15 Å wide. The electrons' smearing of 0.4 eV, with which the phonons were calculated, can hide a weak charge-density wave. For the sums over the Fermi surface, the phonons and their coupling were interpolated onto a much denser mesh.", "In our test, V and two compounds of Ni got three to five times their measured transitions, and other crystals that are rich in V, Cr or Ni may too.", "Our own script gets the gap at 0 K, which is Δ and not 2Δ, from the isotropic transition by Mitrović's fit, the coherence length from that gap, and the penetration depth from λ and the plasma energy, as means over directions for a crystal without defects.", "The remaining notes are on the crystal's structure and ground state.", "A real form can lie above another if it is made at high pressure or temperature. DFT can also misrank two forms, as r²SCAN puts rutile above anatase, and hcp Co above bcc."], "caution": "Some of these results are doubtful; see the notes after them.", "structure": {"origin_choice": 2, "cell": {"a": 4.25, "c": 9.428}, "sites": [["La", "2c", 0.25, 0.25, 0.2468], ["Ni", "2a", 0.75, 0.25, 0], ["Ni", "2c", 0.25, 0.25, 0.6149], ["As", "2b", 0.75, 0.25, 0.5], ["As", "2c", 0.25, 0.25, 0.8721]], "relaxed_in": "r²SCAN", "starting_structure": "a calculated one from the Materials Project"}, "values": {"electron_phonon_coupling_lambda": 1.05, "lambda_by_the_element_that_moves": {"La": 0.11, "Ni": 0.67, "As": 0.27}, "three_lowest_branches_share_of_lambda_percent": 79, "most_strongly_coupled_share_of_the_zone_that_gives_half_of_lambda_percent": 26, "superconducting_temperature_K": 4.1, "superconducting_temperature_at_other_mu_star_K": {"0.10": 5.0, "0.16": 3.4}, "superconducting_temperature_anisotropic_K": 6.0, "superconducting_temperature_by_mcmillans_formula_K": 4.4, "superconducting_temperature_by_allen_and_dynes_formula_K": 4.7, "superconducting_gap_meV": 0.69, "gap_spread_percent": 150, "london_penetration_depth_nm": 77, "coherence_length_nm": 72, "sommerfeld_coefficient_with_phonon_enhancement_mJ_per_K2_per_mol_of_formula_units": 9.0, "states_of_both_spins_at_fermi_level_per_eV_per_atom": 0.38, "plasma_energy_eV": 3.7, "root_mean_square_fermi_speed_1e6_m_per_s": 0.48, "coupling_weighted_logarithmic_mean_phonon_energy_meV": 5.8, "coupling_weighted_root_mean_square_phonon_energy_meV": 9.4, "lambda_times_mean_square_phonon_energy_meV2": 92, "phonon_energy_below_which_half_of_lambda_lies_meV": 5.2, "highest_phonon_energy_meV": 31}, "ground_state": {"method": "r²SCAN", "program": "dft", "energy_above_hull_meV_per_atom": 10, "magnetic_order": "none"}, "notes_on_the_results": {"notes": ["The anisotropic transition temperature is from equations that let the gap vary over the Fermi surface, and follow the density of states away from the Fermi level. At a quarter of that temperature, the middle 90% of the states at the Fermi level have gaps of 0.08 to 1.22 meV, a spread of 150% of their mean.", "With an eighth of the points on the mesh for the Fermi surface, λ comes out 1% lower, and the transition 0.1 K lower. The full mesh's density of states is within 3% of the converged one. There were 2 runs, in which the phonons' mesh, the k-points and the Fermi surface's mesh stood for supercells of the following widths. At 12, 36 and 96 Å, the softest phonons depended much on their interpolation, and λ was 1.05. The run at 15, 31 and 92 Å gave this result. At q = (0, 0, 0.5), q = (0.5, 0, 0.5) and q = (0.5, 0.5, 0.5) in the reciprocal axes of the cell that is given, where a distortion would double the primitive cell, the phonons are merely interpolated, so an instability there could be missed. Plainly interpolated, some phonons would be imaginary, and only their correction on a finer mesh of k-points makes them real, so λ is rougher than usual.", "A run warned that the anisotropic equations gave gaps of both signs. An assumed μ* can then stand for too little repulsion, so their transition temperature may be too high.", "The remaining notes are on the crystal's structure and ground state.", "The crystal lies 10 meV per atom above another structure of this formula, one from our own calculations in space group Pnma."]}, "run_times": {"this_property": ["r²SCAN single point, 2 runs (10 atoms): 9 s (64 k-points) and 24 s (512 k-points) on 4 vCPUs (Intel Xeon).", "r²SCAN relaxation (10 atoms, 216 k-points, 5 steps): 28 s on 4 vCPUs (Intel Xeon).", "r²SCAN DFPT electron–phonon coupling with its ground state, Boltzmann resistivity and Eliashberg equations, 2 runs (10 atoms): 38 min (128 k-points, 16-point q-mesh, 3,456-point fine k- and q-mesh) and 57 min (216 k-points, 8-point q-mesh, 4,096-point fine k- and q-mesh) on 60 vCPUs (Intel Xeon).", "Together these used 95 vCPU-hours."]}}